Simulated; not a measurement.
{"formula": "Ti3Cu4Ga4", "space_group": "Immm", "property": "orbital make-up of the electronic states", "method": {"name": "r²SCAN, with Löwdin's projections of the states", "program": "our DFT code", "known_error": "In our tests on 61 crystals, our DFT code and VASP agreed within 0.05 eV on a centre and 1 point on a share nine times in ten, but another choice of orbitals often changes a share by 10 to 60% of itself, and typically moves a centre by 0.1 eV, or by 0.3 for an early metal's d and 0.7 for a metal's p."}, "notes": ["Our DFT code projects the states on free atoms' orbitals, made orthogonal by Löwdin's method, and our own script averages over energy, so counts and shares are approximate.", "A shell's centre is the mean energy of the middle 80% of its filled states, over all its element's atoms, and its marks are the means around their 10% and 90% points. Its count includes its share of the bonds, so a formally empty shell has one too.", "Energies are from the Fermi level, and states are counted down to −12 eV, or −17 for Ti 3d, Ga 4s and Ga 4p. A shell may have gaps between its marks, so its centre is a mean and needn't be a level. Weight in a distant band can pull a mark far out, and the centre too.", "Densities of states are of both spins, and are converged to about 5%, except beside narrow peaks and in dips. Those at the Fermi level are averaged over about 0.1 eV, so beside a steep edge they take in its tail.", "The rest of the states lies in shells that aren't named, such as most elements' outer s, or in no orbital, as between the atoms. Most metals' empty p shells aren't projected on, so their neighbours' counts and shares take in part of that weight.", "The remaining notes are on the crystal's structure and ground state.", "r²SCAN can give a metal moments that are too large, or that the real one lacks, and can choose the wrong order."], "values": {"filled_shells": {"Ti 3d": {"electrons_per_atom": 2.9, "centre_eV": -1.69, "lower_mark_eV": -5.0, "upper_mark_eV": -0.3}, "Cu 3d": {"electrons_per_atom": 9.7, "centre_eV": -3.45, "lower_mark_eV": -4.4, "upper_mark_eV": -2.3}, "Ga 4s": {"electrons_per_atom": 1.2, "centre_eV": -7.1, "lower_mark_eV": -9.7, "upper_mark_eV": -2.5}, "Ga 4p": {"electrons_per_atom": 2.7, "centre_eV": -3.38, "lower_mark_eV": -7.3, "upper_mark_eV": -0.9}}, "states_at_the_fermi_level_per_eV_per_atom": 0.45, "mean_states_per_eV_per_atom_in_ranges_from_the_fermi_level": {"−1.5 to 0 eV": 0.57, "−0.3 to 0 eV": 0.5, "0 to 0.3 eV": 0.5, "0 to 1.5 eV": 0.65}, "shares_at_the_fermi_level_percent": {"Ti 3d": 65, "Ga 4p": 15, "Cu 3d": 10, "Ga 4s": 1, "the rest": 8}, "states_at_the_fermi_level_per_eV_per_atom_of_its_element": {"Ti 3d": 1.08, "Cu 3d": 0.12, "Ga 4s": 0.016, "Ga 4p": 0.19}}, "structure": {"cell": {"a": 2.902, "b": 4.152, "c": 25.887}, "sites": [["Ti", "2a", 0, 0, 0], ["Ti", "4j", 0.5, 0, 0.36], ["Cu", "4i", 0, 0, 0.265], ["Cu", "4j", 0.5, 0, 0.093], ["Ga", "4i", 0, 0, 0.4517], ["Ga", "4j", 0.5, 0, 0.1847]], "relaxed_in": "r²SCAN", "starting_structure": "a calculated one from the Alexandria database"}, "ground_state": {"method": "r²SCAN", "program": "our DFT code", "energy_above_hull_meV_per_atom": 23, "magnetic_order": "antiferromagnetic"}, "notes_on_the_results": {"notes": ["Within 1.5 eV of the Fermi level the density of states, per eV and atom and averaged over about 0.1 eV, is highest (0.99) at +1.15 eV. Within 1.5 eV of the Fermi level it is lowest (0.45) at +0.05 eV."]}, "run_times": {"this_property": ["Our DFT code, r²SCAN single point with density of states (22 atoms, 720 k-points, 4,232-point k-mesh for the density of states, spin-polarised): 8.9 min on 16 vCPUs (AMD EPYC)."]}}